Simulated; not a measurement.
{"formula": "Au4InGaBi2", "space_group": "P2/m", "property": "relaxed structure and formation energy", "method": {"name": "r²SCAN", "program": "our DFT code", "known_error": "On compounds other than oxides and halides in our tests, it missed measured formation enthalpies by 0.06 eV per atom and volumes by 1.6% on average. Its competing phases and elements may have used any of our builds. Put on one zero, their energies agreed within 0.13 meV per atom in nine of ten, but about one magnetic run in fifty ended in another state."}, "notes": ["The values with spin–orbit coupling rest on a further run, with no atom moved. All the others leave it out. In our tests on six compounds, our DFT code and VASP differed by 0.01 eV per atom on average in the coupling's effect on the formation energy.", "The hull is built from a list of measured and predicted phases of these elements, in the same method. Most of those were relaxed by a learned potential and then loosely by DFT, which in a few left the potential's cell as it was.", "In our tests the cohesive energies of 22 transition metals missed by 0.4 eV per atom on average, and a compound carries its elements' errors in proportion.", "Without spin–orbit coupling, which lowers free atoms of Tl, Pb, Bi and Po, the cohesive energy is too high.", "The states at the Fermi level are averaged over about 0.1 eV.", "A label such as Au1 counts that element's sites, in the structure's order.", "Our list of phases has no other structure of this formula, so none was compared."], "structure": {"cell": {"a": 6.377, "b": 4.216, "c": 7.338, "beta": 112.26}, "sites": [["Au", "2m", 0.1998, 0, 0.7208], ["Au", "2n", 0.2116, 0.5, 0.2505], ["In", "1a", 0, 0, 0], ["Ga", "1f", 0, 0.5, 0.5], ["Bi", "1e", 0.5, 0.5, 0], ["Bi", "1g", 0.5, 0, 0.5]], "relaxed_in": "r²SCAN", "before_relaxation": {"source": "a calculated one from the Alexandria database", "space_group": "P2/m", "cell": {"a": 6.342, "b": 4.121, "c": 7.673, "beta": 110.45}, "sites": [["Au", "2m", 0.2028, 0, 0.7249], ["Au", "2n", 0.2118, 0.5, 0.2516], ["In", "1a", 0, 0, 0], ["Ga", "1f", 0, 0.5, 0.5], ["Bi", "1e", 0.5, 0.5, 0], ["Bi", "1g", 0.5, 0, 0.5]]}}, "values": {"formation_energy_eV_per_atom": -0.06, "energy_above_hull_meV_per_atom": 77, "cohesive_energy_eV_per_atom": 3.0, "band_gap_eV": 0.0, "states_at_fermi_level_per_eV_per_atom": 0.42, "unenhanced_sommerfeld_coefficient_mJ_per_K2_per_mol_of_atoms": 0.98, "density_g_per_cm3": 12.65, "volume_Å3_per_atom": 22.82, "magnetic_order": "none", "formation_energy_with_spin_orbit_eV_per_atom": -0.044, "band_gap_with_spin_orbit_eV": 0.0, "states_at_fermi_level_with_spin_orbit_per_eV_per_atom": 0.42, "dimensions_of_bonding": 3, "is_polar": false, "nearest_neighbours_Å": {"Au–Ga": 2.65, "Au–In": 2.79, "Au–Bi": 2.94}, "neighbours": {"Au1": "2 Ga at 2.67 Å, 1 In at 2.79 Å, 3 Bi (1 at 2.94 and 2 at 3.06 Å) and 1 Au at 3.28 Å", "Au2": "1 Ga at 2.65 Å, 2 In at 2.79 Å and 3 Bi (2 at 2.94 and 1 at 3.05 Å)", "In": "6 Au at 2.79 Å [octahedron, angles 76 to 104°]", "Ga": "6 Au (2 at 2.65 and 4 at 2.67 Å) [octahedron, angles 76 to 104°]", "Bi1": "6 Au (2 at 3.05 and 4 at 3.06 Å) [octahedron]", "Bi2": "6 Au at 2.94 Å [octahedron]"}, "shortest_distances_of_other_pairs_Å": {"In–Bi": 3.82, "Ga–Bi": 3.82}, "lowest_mixture_of_other_formulas": [{"formula": "Au3InBi2", "space_group": "Cmcm", "share_of_atoms": 0.375, "formation_energy_eV_per_atom": -0.107, "structure_is_from": "Alexandria"}, {"formula": "Au3Ga2", "space_group": "Pnma", "share_of_atoms": 0.312, "formation_energy_eV_per_atom": -0.187, "structure_is_from": "Alexandria"}, {"formula": "Au2InBi", "space_group": "Pmmn", "share_of_atoms": 0.25, "formation_energy_eV_per_atom": -0.155, "structure_is_by_analogy": true}, {"formula": "Bi", "share_of_atoms": 0.062}], "energy_above_that_mixture_meV_per_atom": 77}, "notes_on_the_results": {"notes": ["DFT reaches this structure both by itself and after a learned potential has taken the relaxation's first steps. No distortion of lower symmetry was looked for, except any that an order of spins or orbitals brings, so the crystal may be unstable against one.", "The formation energy is relative to fcc Au, tetragonal In, α-Ga and rhombohedral Bi.", "No lower state came from starting with parallel or opposed spins."]}, "run_times": {"relaxation_and_ground_state": ["The learned potential PET-MAD, first guess at the structure, which DFT may not use (8 atoms): 11 s on 4 vCPUs (Intel Xeon).", "Our DFT code, r²SCAN single point, 10 runs (8 atoms): from 13 s (48 k-points, spin-polarised) to 25 s (180 k-points, spin-polarised, light settings) on 4 vCPUs (AMD EPYC), summing to 2.9 min.", "Our DFT code, r²SCAN single point, 5 runs: from 11 s (8 atoms, 490 k-points) to 30 s (16 atoms, 105 k-points, spin-polarised, light settings) on 16 vCPUs (AMD EPYC), summing to 1.8 min.", "Our DFT code, r²SCAN relaxation, 5 runs (8 atoms): from 10 s (96 k-points, 5 steps) to 23 s (490 k-points, 8 steps) on 16 vCPUs (AMD EPYC), summing to 92 s.", "Our DFT code, r²SCAN single point with band energies (8 atoms, 240 k-points, bands at 356 k-points): 13 s on 16 vCPUs (AMD EPYC).", "Our DFT code, r²SCAN single point with density of states (8 atoms, 96 k-points, 768-point k-mesh for the density of states): 12 s on 16 vCPUs (AMD EPYC).", "Our DFT code, r²SCAN+SOC single point with density of states (8 atoms, 96 k-points, 768-point k-mesh for the density of states): 35 s on 16 vCPUs (AMD EPYC).", "Together these used 81 vCPU-minutes."]}}